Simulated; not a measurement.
{"formula": "C7H16N2O9", "space_group": "P2_12_12", "property": "orbital make-up of the electronic states", "method": {"name": "r²SCAN+rVV10, with Löwdin's projections of the states", "program": "our DFT code", "known_error": "In our tests on 61 crystals, our DFT code and VASP agreed within 0.05 eV on a centre and 1 point on a share nine times in ten, but another choice of orbitals often changes a share by 10 to 60% of itself, and typically moves a centre by 0.1 eV, or by 0.3 for an early metal's d and 0.7 for a metal's p."}, "notes": ["Our DFT code projects the states on free atoms' orbitals, made orthogonal by Löwdin's method, and our own script averages over energy, so counts and shares are approximate.", "A shell's centre is the mean energy of the middle 80% of its filled states, over all its element's atoms, and its marks are the means around their 10% and 90% points. Its count includes its share of the bonds, so a formally empty shell has one too.", "Energies are from the valence-band top, and states are counted down to −12 eV. A shell may have gaps between its marks, so its centre is a mean and needn't be a level. Weight in a distant band can pull a mark far out, and the centre too.", "The shares of the highest filled and the lowest empty state are means over any states that are degenerate with them. Those within 0.3 eV can differ, since a flatter band nearby can outweigh that state.", "The rest of the states lies in shells that aren't named, such as most elements' outer s, or in no orbital, as between the atoms.", "The remaining notes are on the crystal's structure and ground state.", "In a crystal of molecules, the gap in r²SCAN+rVV10 was typically 35 to 45% narrower than by G₀W₀ in our tests."], "caution": "Some of these results are doubtful; see the notes after them.", "structure": {"cell": {"a": 6.253, "b": 16.39, "c": 5.609}, "sites": [["C", "2a", 0, 0, 0.1056], ["C", "4c", 0.1398, 0.9476, 0.9462], ["C", "4c", 0.1712, 0.6885, 0.2834], ["C", "4c", 0.1923, 0.7259, 0.5353], ["H", "4c", 0.0599, 0.5428, 0.4712], ["H", "4c", 0.0459, 0.9035, 0.8458], ["H", "4c", 0.0991, 0.0388, 0.2199], ["H", "4c", 0.0689, 0.3891, 0.0255], ["H", "4c", 0.1385, 0.437, 0.7753], ["H", "4c", 0.1955, 0.7005, 0.8703], ["H", "4c", 0.225, 0.9861, 0.8194], ["H", "4c", 0.2462, 0.847, 0.1494], ["O", "2b", 0, 0.5, 0.5748], ["O", "4c", 0.1343, 0.6139, 0.2612], ["O", "4c", 0.1895, 0.6716, 0.7063], ["O", "4c", 0.1916, 0.7385, 0.1148], ["O", "4c", 0.2085, 0.7994, 0.5627], ["N", "4c", 0.1968, 0.402, 0.9152]], "relaxed_in": "r²SCAN+rVV10", "starting_structure": "a measured one from the Crystallography Open Database"}, "values": {"filled_shells": {"C 2p": {"electrons_per_atom": 2.4, "centre_eV": -5.33, "lower_mark_eV": -9.9, "upper_mark_eV": -2.5}, "H 1s": {"electrons_per_atom": 0.6, "centre_eV": -6.14, "lower_mark_eV": -10.2, "upper_mark_eV": -2.5}, "O 2p": {"electrons_per_atom": 4.7, "centre_eV": -3.45, "lower_mark_eV": -7.6, "upper_mark_eV": -0.7}, "N 2p": {"electrons_per_atom": 4.0, "centre_eV": -6.86, "lower_mark_eV": -9.4, "upper_mark_eV": -3.4}}, "shares_within_0.3_eV_of_the_valence_band_top_percent": {"O 2p": 88, "C 2p": 5, "N 2p": 1, "H 1s": 1, "the rest": 5}, "shares_within_0.3_eV_of_the_conduction_band_bottom_percent": {"C 2p": 48, "O 2p": 47, "H 1s": 1, "the rest": 5}, "shares_of_the_highest_filled_state_percent": {"O 2p": 84, "C 2p": 8, "N 2p": 1, "the rest": 6}, "shares_of_the_lowest_empty_state_percent": {"C 2p": 48, "O 2p": 45, "H 1s": 1, "the rest": 5}}, "ground_state": {"method": "r²SCAN+rVV10", "program": "our DFT code", "energy_above_hull_meV_per_atom": 110, "magnetic_order": "none"}, "notes_on_the_results": {"notes": ["What a shell has below the lowest energy that is counted, as in the 2s bands of N, O and F, is left out, so its count can be short. That limit may run through a band here, so the marks and centres of H 1s may depend on it.", "The remaining notes are on the crystal's structure and ground state.", "Its volume ends 7% smaller and its cell's a ends 8% shorter than in the measured structure from which it began. The calculation leaves out thermal and zero-point expansion."]}, "run_times": {"this_property": ["Our DFT code, r²SCAN+rVV10 single point with density of states (68 atoms, 60 k-points, 360-point k-mesh for the density of states): 5.0 min on 16 vCPUs (Intel Xeon)."]}}